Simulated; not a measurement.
{"formula": "ScFe3C", "space_group": "Pm-3m", "property": "orbital make-up of the electronic states", "method": {"name": "r²SCAN, with Löwdin's projections of the states", "program": "our DFT code", "known_error": "In our tests on 61 crystals, our DFT code and VASP agreed within 0.05 eV on a centre and 1 point on a share nine times in ten, but another choice of orbitals often changes a share by 10 to 60% of itself, and typically moves a centre by 0.1 eV, or by 0.3 for an early metal's d and 0.7 for a metal's p."}, "notes": ["Our DFT code projects the states on free atoms' orbitals, made orthogonal by Löwdin's method, and our own script averages over energy, so counts and shares are approximate.", "A shell's centre is the mean energy of the middle 80% of its filled states, over all its element's atoms, and its marks are the means around their 10% and 90% points. Its count includes its share of the bonds, so a formally empty shell has one too.", "Energies are from the Fermi level, and states are counted down to −12 eV, or −17 for Sc 3d and C 2p. A shell may have gaps between its marks, so its centre is a mean and needn't be a level. Weight in a distant band can pull a mark far out, and the centre too.", "Densities of states are of both spins, and are converged to about 5%, except beside narrow peaks and in dips. Those at the Fermi level are averaged over about 0.1 eV, so beside a steep edge they take in its tail.", "The rest of the states lies in shells that aren't named, such as most elements' outer s, or in no orbital, as between the atoms. Most metals' empty p shells aren't projected on, so their neighbours' counts and shares take in part of that weight.", "The d shell of Sc is wide enough to take in part of the neighbours' states, so its weight in the filled states and at the Fermi level can be too high.", "The remaining notes are on the crystal's structure and ground state.", "r²SCAN puts the magnetic metals Cr, Fe and Co too low in energy beside many of their compounds, so one that has been made can seem unstable, most of all where that element is among its competing phases.", "A non-collinear magnetic order, of which none was calculated, may be lower.", "r²SCAN can give a metal moments that are too large, or that the real one lacks, and can choose the wrong order."], "caution": "The crystal's structure or ground state is in some doubt; see the notes after the results.", "values": {"filled_shells": {"Sc 3d": {"electrons_per_atom": 1.9, "centre_eV": -1.82, "lower_mark_eV": -4.5, "upper_mark_eV": -0.3}, "Fe 3d": {"electrons_per_atom": 6.7, "centre_eV": -2.16, "lower_mark_eV": -4.4, "upper_mark_eV": -0.4}, "C 2p": {"electrons_per_atom": 3.6, "centre_eV": -4.97, "lower_mark_eV": -6.5, "upper_mark_eV": -2.2}}, "states_at_the_fermi_level_per_eV_per_atom": 0.68, "mean_states_per_eV_per_atom_in_ranges_from_the_fermi_level": {"−1.5 to 0 eV": 1.09, "−0.3 to 0 eV": 1.19, "0 to 0.3 eV": 0.55, "0 to 1.5 eV": 0.44}, "shares_at_the_fermi_level_percent": {"Fe 3d": 72, "Sc 3d": 13, "C 2p": 3, "the rest": 12}, "states_at_the_fermi_level_per_eV_per_atom_of_its_element": {"Sc 3d": 0.44, "Fe 3d": 0.81, "C 2p": 0.091}}, "structure": {"cell": {"a": 3.915}, "sites": [["Sc", "1a", 0, 0, 0], ["Fe", "3c", 0, 0.5, 0.5], ["C", "1b", 0.5, 0.5, 0.5]], "relaxed_in": "r²SCAN", "starting_structure": "a calculated one from the Alexandria database"}, "ground_state": {"method": "r²SCAN", "program": "our DFT code", "energy_above_hull_meV_per_atom": 243, "magnetic_order": "antiferromagnetic", "kind_of_order_is_decided_in_this_method": false}, "notes_on_the_results": {"notes": ["Within 1.5 eV of the Fermi level the density of states, per eV and atom and averaged over about 0.1 eV, is highest (1.57) at −0.30 eV. It stays above half of that from −0.97 to −0.03 eV. Within 1.5 eV of the Fermi level it is lowest (0.24) at +0.45 eV.", "The remaining notes are on the crystal's structure and ground state.", "The magnetic order is undecided, since the lowest states are too close to rank with confidence.", "In its magnetic order, a distortion strains the crystal by up to 2.5%, which is averaged out in the structure that is given."]}, "run_times": {"this_property": ["Our DFT code, r²SCAN single point with density of states (10 atoms, 8×8×8 k-mesh, 15×15×15 k-mesh for the density of states, spin-polarised): 45 s on 16 vCPUs (AMD EPYC)."]}}